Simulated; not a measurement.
{"formula": "RuIr5Ga6", "space_group": "Immm", "property": "Bader charges", "method": {"name": "r²SCAN, with Bader's analysis of the density", "program": "our DFT code", "known_error": "In our tests on over 100 crystals, our DFT code's and VASP's mean charges of an element differed by 0.01 e in the median, and by about 0.3 e at most, in perchlorates, where our DFT code's match a calculation with all the electrons."}, "notes": ["Sites are numbered by element in the order of the structure's list, and are given only where an element's atoms differ by 0.05 e or more.", "A Bader charge is not an oxidation state: in a salt it's usually smaller, and in an alloy it also counts how the atoms share the space.", "Our own script averages the atoms' charges, and gives any maximum of the density on a bond between two like atoms of a non-metal or metalloid to those atoms.", "Electrons between the atoms, as in an electride, count as an atom's unless the density has a maximum there.", "The values leave out spin–orbit coupling."], "structure": {"cell": {"a": 4.265, "b": 6.036, "c": 12.8}, "sites": [["Ru", "2a", 0, 0, 0], ["Ir", "2d", 0.5, 0, 0.5], ["Ir", "4i", 0, 0, 0.3335], ["Ir", "4j", 0.5, 0, 0.1693], ["Ga", "4h", 0, 0.2546, 0.5], ["Ga", "8l", 0, 0.2476, 0.1648]], "relaxed_in": "r²SCAN", "starting_structure": "a calculated one from the Alexandria database"}, "values": {"mean_charges_e": {"Ru": -0.49, "Ir": -0.92, "Ga": 0.85}, "charges_of_unlike_sites_e": {"Ir1": -0.96, "Ir2": -0.86, "Ir3": -0.95}, "mean_basin_volumes_Å3": {"Ru": 15.8, "Ir": 18.0, "Ga": 9.8}}, "ground_state": {"method": "r²SCAN", "program": "our DFT code", "energy_above_hull_meV_per_atom": 0, "magnetic_order": "none"}, "run_times": {"this_property": ["Our DFT code, r²SCAN single point with Bader charges (12 atoms, 540 k-points): 80 s on 4 vCPUs (Intel Xeon)."]}}